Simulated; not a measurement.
{"formula": "LaAu3Al2", "space_group": "Cmcm", "property": "relaxed structure and formation energy", "method": {"name": "r²SCAN", "program": "our DFT code", "known_error": "On alloys and other crystals with few anions or none in our tests, it missed measured formation enthalpies by 0.05 eV per atom and volumes by 1.5% on average. Its competing phases and elements may have used any of our builds. Put on one zero, their energies agreed within 0.13 meV per atom in nine of ten, but about one magnetic run in fifty ended in another state."}, "notes": ["A learned potential took the relaxation's first steps, and DFT finished it. No distortion of lower symmetry was looked for, except any that an order of spins or orbitals brings, so the crystal may be unstable against one.", "The values with spin–orbit coupling rest on a further run, with no atom moved. All the others leave it out. In our tests on six compounds, our DFT code and VASP differed by 0.01 eV per atom on average in the coupling's effect on the formation energy.", "The hull is built from a list of measured and predicted phases of these elements, in the same method. Most of those were relaxed by a learned potential and then loosely by DFT, which in a few left the potential's cell as it was.", "In our tests the cohesive energies of 22 transition metals missed by 0.4 eV per atom on average, and a compound carries its elements' errors in proportion.", "The states at the Fermi level are averaged over about 0.1 eV.", "A label such as Au1 counts that element's sites, in the structure's order.", "The formation energy is relative to double hcp La, fcc Au and fcc Al."], "values": {"formation_energy_eV_per_atom": -0.753, "energy_above_hull_meV_per_atom": 16, "cohesive_energy_eV_per_atom": 4.32, "band_gap_eV": 0.0, "states_at_fermi_level_per_eV_per_atom": 0.43, "unenhanced_sommerfeld_coefficient_mJ_per_K2_per_mol_of_atoms": 1.01, "density_g_per_cm3": 10.6, "volume_Å3_per_atom": 20.47, "magnetic_order": "none", "formation_energy_with_spin_orbit_eV_per_atom": -0.786, "band_gap_with_spin_orbit_eV": 0.0, "states_at_fermi_level_with_spin_orbit_per_eV_per_atom": 0.41, "dimensions_of_bonding": 3, "is_polar": false, "nearest_neighbours_Å": {"Au–Al": 2.51, "La–Au": 3.22}, "neighbours": {"La": "11 Au (9 at 3.22 to 3.46 and 2 at 3.91 Å) and 8 Al (4 at 3.69 and 4 at 3.73 Å)", "Au1": "4 Al at 2.62 Å, 4 Au (2 at 2.76 and 2 at 2.95 Å) and 3 La (1 at 3.22 and 2 at 3.46 Å)", "Au2": "4 Al (2 at 2.51 and 2 at 2.89 Å), 3 Au (1 at 2.76 and 2 at 3.16 Å) and 4 La (2 at 3.35, 1 at 3.42 and 1 at 3.91 Å) [1 more Au at 3.84 Å]", "Al": "6 Au (2 at 2.51, 2 at 2.62 and 2 at 2.89 Å), 2 Al at 2.74 Å and 4 La (2 at 3.69 and 2 at 3.73 Å) [distorted icosahedron]"}, "lowest_mixture_of_other_formulas": [{"formula": "La2Au6Al3", "space_group": "R-3c", "share_of_atoms": 0.733, "formation_energy_eV_per_atom": -0.79, "structure_is_by_analogy": true}, {"formula": "LaAu2Al2", "space_group": "P4/nmm", "share_of_atoms": 0.167, "formation_energy_eV_per_atom": -0.83, "structure_is_by_analogy": true}, {"formula": "AuAl2", "space_group": "Fm-3m", "share_of_atoms": 0.1, "formation_energy_eV_per_atom": -0.483, "structure_is_from": "the Materials Project"}], "energy_above_that_mixture_meV_per_atom": 13}, "structure": {"cell": {"a": 10.43, "b": 8.604, "c": 5.475}, "sites": [["La", "4c", 0, 0.1905, 0.25], ["Au", "4c", 0, 0.5642, 0.25], ["Au", "8g", 0.1839, 0.7945, 0.25], ["Al", "8e", 0.2927, 0, 0]], "relaxed_in": "r²SCAN", "before_relaxation": {"source": "a calculated one from the Open Quantum Materials Database", "space_group": "Cmcm", "cell": {"a": 10.393, "b": 8.66, "c": 5.549}, "sites": [["La", "4c", 0, 0.1895, 0.25], ["Au", "4c", 0, 0.5603, 0.25], ["Au", "8g", 0.1796, 0.7972, 0.25], ["Al", "8e", 0.2913, 0, 0]]}}, "notes_on_the_results": {"notes": ["The crystal lies 16 meV per atom above another structure of this formula, one built by analogy with a form of SrAu₃Al₂, in space group Pnma. That structure has a formation energy of −0.769 eV per atom and 20.4 Å³ per atom, and is listed with 24 atoms in its primitive cell. On its own mesh of k-points, that structure's gap is zero in r²SCAN.", "The relaxed crystal is itself among the listed phases, one from OQMD.", "No lower state came from starting with parallel or opposed spins."]}, "run_times": {"relaxation_and_ground_state": ["The learned potential PET-MAD, first guess at the structure, which DFT may not use (12 atoms): 18 s on 4 vCPUs (AMD EPYC).", "Our DFT code, r²SCAN single point, 6 runs (12 atoms): from 15 s (128 k-points, light settings) to 28 s (128 k-points, spin-polarised, light settings) on 4 vCPUs (AMD EPYC), summing to 2.0 min.", "Our DFT code, r²SCAN single point, 5 runs: from 9 s (12 atoms, 360 k-points) to 24 s (24 atoms, 64 k-points, spin-polarised, light settings) on 16 vCPUs (AMD EPYC), summing to 90 s.", "Our DFT code, r²SCAN relaxation (12 atoms, 180 k-points, 6 steps): 13 s on 16 vCPUs (AMD EPYC).", "Our DFT code, r²SCAN single point with band energies (12 atoms, 192 k-points, bands at 171 k-points): 16 s on 16 vCPUs (AMD EPYC).", "Our DFT code, r²SCAN single point with density of states (12 atoms, 90 k-points, 720-point k-mesh for the density of states): 14 s on 16 vCPUs (AMD EPYC).", "Our DFT code, r²SCAN+SOC single point with density of states (12 atoms, 90 k-points, 720-point k-mesh for the density of states): 30 s on 16 vCPUs (AMD EPYC).", "Together these used 53 vCPU-minutes."]}}